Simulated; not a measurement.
{"formula": "La2ScAlO6", "space_group": "P2_1/c", "property": "point defect", "of": {"defect": "Mg on Al's site"}, "method": {"name": "r²SCAN supercell at one k-point, searched from several starting structures in PBEsol, corrected for its size, and set against HSE06's band edges", "program": "VASP 6.6.1, with our DFT code for the band edges and the permittivity, and pydefect 0.10.1 for the correction", "known_error": "Twenty-four acceptors' levels were 0.26 eV from measured ones on average, and mostly too deep, and localised holes were up to 0.8 eV too deep; formation energies were 0.5 eV off for Schottky and Frenkel pairs, nearly all in halides, and a like calculation of neutral oxygen vacancies was 0.8 eV off."}, "notes": ["Charges from +1 to −1 were calculated, in a supercell of 80 atoms whose images lie 11.1 Å apart. There, at one mean-value k-point, away from Γ, VASP relaxed nine defect structures with PBEsol, and then, with r²SCAN, the best at each charge that the defect held. A relaxation stops, often at its first step in the second functional, once it is predicted to gain under 4 meV more in the first or 8 meV in the second, and that gain is counted. One that runs out of steps may have up to 50 meV left. The size correction (after Kumagai and Oba) uses a static permittivity of 26 to 30 by axis.", "The remaining notes are on the crystal's structure and ground state.", "The gap in r²SCAN is typically 20 to 30% too narrow, by our tests."], "caution": "Some of these results are doubtful; see the notes after them.", "values": {"host_band_gap_eV": 5.91, "stable_charges": [1, 0, -1], "transition_levels": [{"charges": "+1/0", "above_valence_band_eV": 0.41, "below_conduction_band_eV": 5.5}, {"charges": "0/-1", "above_valence_band_eV": 0.49, "below_conduction_band_eV": 5.42, "kind": "hole localised at the defect"}], "formation_energy_with_fermi_level_at_valence_band_top_eV": {"+1": 1.37, "0": 1.78, "-1": 2.27}, "formation_energy_with_fermi_level_in_mid_gap_eV": -0.68, "growth_for_these_energies": {"favours_the_defect": "most", "chemical_potentials_from_elements_at_0_K_eV": {"Mg": -4.85, "Al": -7.23}, "in_equilibrium_with": ["the phases into which the crystal would decompose, in its place", "O₂ gas at 1000 K and 1 bar", "solid LaAlO₃ from the Materials Project", "solid La₂O₃ from the Materials Project", "solid MgO from the Materials Project"]}, "unpaired_electrons": {"+1": 0, "0": 1, "-1": 0}, "capture_of_a_carrier": {"charge_before": 0, "captures": "electron", "zero_phonon_line_eV": 5.42, "relaxation_energy_eV": 0.79, "mean_phonon_energy_meV": 57, "huang_rhys_factor": 13.9, "classical_barrier_to_nonradiative_capture_eV": 6.84, "emission_peak_if_radiative_eV": 4.63, "emission_width_at_300_K_eV": 0.56}}, "structure": {"cell": {"a": 5.555, "b": 5.548, "c": 9.593, "beta": 125.12}, "sites": [["La", "4e", 0.257, 0.0227, 0.7509], ["Sc", "2a", 0, 0, 0], ["Al", "2d", 0.5, 0, 0.5], ["O", "4e", 0.1869, 0.0118, 0.2605], ["O", "4e", 0.2743, 0.7136, 0.0391], ["O", "4e", 0.3273, 0.2322, 0.0394]], "relaxed_in": "r²SCAN", "starting_structure": "a calculated one from the Alexandria database"}, "ground_state": {"method": "r²SCAN", "program": "our DFT code", "energy_above_hull_meV_per_atom": 17, "magnetic_order": "none"}, "notes_on_the_results": {"notes": ["Aligned by the mean electrostatic potential, HSE06's valence-band top lies 0.74 eV below r²SCAN's, and its conduction-band bottom 0.29 eV above r²SCAN's, whose gap is 4.88 eV with the supercell's settings. Unless it is said below, a deep level stays put while those edges move, so its depth changes by that edge's shift.", "At the level (0/−1) the hole is localised on a pair of O that were 2.82 Å apart. Its energy is taken from the orbital that it empties, in the distorted cell with that orbital filled, since r²SCAN would spread it out, and moves with the valence-band top from r²SCAN to HSE06.", "At a charge of −1, it has 6 O at 2.03 Å, where Al had 6 O at 1.92 Å. At a charge of +1, it has 6 O at 1.91 to 2.05 Å, where Al had 6 O at 1.92 Å, and two O have formed a bond of 1.52 Å. At a charge of 0 the defect has the localised hole. It is shared by two O, which close from 2.82 to 2.62 Å and hold 37% and 27% of its orbital.", "These energies put the crystal 17 meV per atom above its competing phases of other formulas, which is within the functional's error, so it is taken as level with them, which narrows the chemical potentials' range or fixes them.", "At a charge of 0 the defect can capture an electron from the conduction-band bottom, which frees 5.42 eV. The atoms then move, by 2.0 amu^½ Å in mass-weighted distance, and give 0.79 eV to phonons, so the emission peaks at 4.63 eV. Of that relaxation, 0.32 eV is the correction for the cell's size, mostly for the ions' polarisation beyond it. The motion and its forces are only those within the cell. By the forces that set off that motion, the phonons' mean energy is 57 meV, and so the Huang–Rhys factor is 14. That makes the band 0.50 eV wide at half its height in the cold, and 0.56 eV at 300 K. The two states' parabolas cross 6.8 eV up, which is the classical barrier to capture without light. Any error in HSE06's gap passes into these energies. Stiff modes rule the phonons' mean energy, so the Huang–Rhys factor is a lower bound. The electron is taken from its band's edge, though by this method it first traps itself in this crystal, by 0.56 eV, which would lower the zero-phonon line by as much. In our tests in GaN, this method's emission peaks were 0.15 to 0.9 eV too low.", "Much of the conduction-band bottom lies on La, whose 4f levels r²SCAN misplaces, so the defect's levels are less sure than usual.", "By this method a hole also traps itself in the perfect crystal, by at least 0.32 eV, so no more than the rest of its depth binds it to the defect.", "O₂ is taken as no richer than at 1000 K and 1 bar, and all else is at 0 K. With the Fermi level less than 3.64 eV below the conduction-band bottom its energy is below zero, so it would form until it had pushed the Fermi level back.", "By this method, the last hole at a charge of +1 is bound hardly more deeply, if at all, than one that traps itself in the perfect crystal, which gains at least 0.32 eV with its self-interaction avoided. So it may belong or pass to the host, and that charge may not be stable. The charge 0 is stable by only 0.04 eV, which is within this method's error, so it may not be stable at all. This Mg has no valence electron left to give once the defect's charge is −1, so at +1 the further holes are on the host's atoms. Only the nearest neighbours are listed, so longer bonds may be left out. HSE06 often makes so wide a gap too narrow, by a few tenths of an eV or, in the widest, by over 2 eV, so levels may lie further from one edge or both than is given, and one just inside the true gap may be missed. The edges' error also passes into the formation energies of charged states, and of those with a shallow or localised carrier."]}, "run_times": {"this_property": ["Our DFT code, r²SCAN single point (20 atoms, 36 k-points): 9 s on 4 vCPUs (Intel Xeon).", "Our DFT code, HSE06 single point with band energies (20 atoms, 24 k-points, bands at 4 k-points): 1.7 min on 16 vCPUs (AMD EPYC).", "Our DFT code, r²SCAN single point with band energies (20 atoms, 72 k-points, bands at 4 k-points): 17 s on 4 vCPUs (Intel Xeon).", "Our DFT code, r²SCAN DFPT Γ-point phonons, permittivity and Born charges with their ground state (20 atoms, 36 k-points, further k-points of its own for the field's response): 44 s on 16 vCPUs (AMD EPYC).", "pydefect, finite-size charge corrections, 14 runs: 2 to 3 s each on 4 vCPUs, summing to 32 s.", "Its runs, timed or not, include those on the perfect crystal, and any on an element, but not those behind its hull of competing phases."]}}